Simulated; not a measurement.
{"property": "adsorption energy", "adsorbate": "In(NMe2)3", "adsorbate_name": "tris(dimethylamido)indium", "adsorbate_formula": "C6H18InN3", "surface": "bare Cu(111)", "series": ["Adsorption of compounds of In on bare Cu(111), changing the ligands", "Adsorption of the compounds M(NMe2)3 on bare Cu(111), changing the central atom M", "Adsorption of In(NMe2)3 on the metals, nitrides and oxides that meet in selective deposition, changing the surface"], "definition": "The energy of the slab with one adsorbate, less those of the relaxed clean slab and the free adsorbate, so that a negative one means binding. It has no zero-point, thermal or spin–orbit term.", "method": "Plane-wave PAW DFT, with a dipole correction and Gaussian smearing of 0.2 eV, extrapolated to none. r²SCAN+rVV10 relaxed the slabs at a cutoff of 570 eV with a shifted 2×2 mesh, and their energies are single points with a shifted 3×3 mesh. rev-vdW-DF2 and vdW-DF2 each relaxed the lowest structure and its references again, with no search of its own (so a looser form may be lower in it) and with the slab scaled to its own lattice, at 510 eV (570 for vdW-DF2). The free adsorbate is in a box, at Γ with 0.01 eV of smearing, relaxed from a conformer that the learned potential OrbMol chose. The DFT code's cutoffs are the middle of a smooth edge, and its single points have its search for lower electronic states. The slab's runs have no spin.", "slab": "The slab was cut from the bulk crystal, with 4 atomic layers. The lowest 2 are held at the bulk's places. Its pattern was then repeated in a wider cell. Its cell has 108 Cu, and one adsorbate on one side, which is 0.67 per nm².", "search": "The learned potential PET-MAD with D3 and another learned potential proposed poses from 240 starts and 48 further moves. DFT took a few steps in 10 trials, and went on to relax 4. The search was for the whole molecule, and didn't look for its reactions, whose products may lie much lower. Starts were put in contact, so a barrier may lie between the gas and a structure here.", "known_errors": "Against 16 measured energies of NH₃ and small organic molecules on Cu, Ag, Au and Pt, r²SCAN+rVV10 failed our check. It missed them by 0.22 eV on average (31% of their mean), always binding too strongly, and changes between like cases by 0.22 eV (42%). The other methods' errors in the energies were 11% in rev-vdW-DF2, 34% in vdW-DF2 and 55% in RPBE (4 cases). None of those adsorbates had In. Against the RPA on its own structures, on Cu, Ru, Mo and TiN, r²SCAN+rVV10 bound molecules more strongly by 0.42 eV on average (44%, in 38 cases), and atoms and radicals by 0.45 eV (12%, in 17). rev-vdW-DF2 did so by 21% and 13%. In 70 random cases, two searches that were at least as thorough as this one differed by over 0.05 eV in five (by up to 1.2 eV, or about 50%), and in a sixth only one of them found a minimum with the molecule whole. So a lower structure is missed in a few per cent or more. In 25 cases, 1.3 to 2 times the area moved the energy by 0.02 eV on average (1%), and 0.19 at most. On ten metallic faces two more held layers moved CO's and O's energies by 0.06 eV on average (2%), and by 0.13 at most.", "notes": ["The energies count from a single molecule, but its vapour can be largely dimers or larger clusters, from which it would bind less strongly."], "adsorption_energy_eV": {"r²SCAN+rVV10": -3.15, "rev-vdW-DF2": -2.6, "vdW-DF2": -1.88}, "agreement": "The 3 functionals agree on the sign. They span 1.27 eV, or 40% of r²SCAN+rVV10's value.", "log10_of_the_desorption_rate_per_s": {"about": "Only an estimate, which takes the binding energy for the barrier. Its prefactor of 1e16 per second is assumed, and could be off by two or three powers of ten. Each 0.1 eV of error in the energy is about another, and r²SCAN+rVV10 mostly binds too strongly, so the true rate is probably higher, and may lie outside the range. A reaction may come first.", "150 °C": {"r²SCAN+rVV10": -22, "range_over_the_functionals": [-22, -6]}, "300 °C": {"r²SCAN+rVV10": -12, "range_over_the_functionals": [-12, -1]}}, "in_r²SCAN+rVV10": {"geometry": {"about": "A bond here is a distance within 0.4 Å of the sum of two covalent radii, or 0.3 Å with H.", "binding": "Its In is bonded to 1 Cu of the surface; 3 of its N are each bonded to 1 Cu of the surface.", "bonds_to_the_surface": {"adsorbate In (which had bonds to 3 N) to surface Cu": {"ang": [2.44], "bond_index_ICOBI": [0.41]}, "adsorbate N (which had bonds to 2 C and 1 In) to surface Cu": {"ang": [2.13, 2.13, 2.13], "bond_index_ICOBI": [0.2, 0.2, 0.2]}}, "height_of_its_lowest_In_over_the_outermost_Cu_ang": 2.14, "its_most_changed_bonds_free_and_adsorbed_ang": {"In–N": [[2.035, 2.217], [2.036, 2.216], [2.036, 2.216]], "C–N": [[1.445, 1.466], [1.446, 1.466], [1.446, 1.466], [1.446, 1.466]]}, "largest_move_in_the_slab_but_for_H_ang": {"Cu": 0.3}, "shortest_distance_to_its_periodic_images_ang": 5.21}, "parts_of_the_energy_eV": {"straining_the_slab": 0.75, "straining_the_adsorbate": 1.05, "between_its_periodic_images_without_the_slab": -0.01, "joining_the_two_in_those_shapes": -4.94}, "rVV10's_term_within_the_whole_eV": -1.03, "bader_charges_e": {"net_on_the_adsorbate's_atoms": -0.12, "at_its_closest_bonds_before_and_after": {"adsorbate In (which had bonds to 3 N)": [1.54, 1.32], "adsorbate N (which had bonds to 2 C and 1 In)": [-1.21, -1.13], "surface Cu": [-0.03, -0.24]}}, "dipole_of_the_free_adsorbate_debye": 0.94, "work_function_clean_and_covered_eV": [4.94, 3.78], "d_band_centre_of_the_clean_site_from_the_fermi_level_eV": {"Cu": -2.6}, "other_relaxed_structures": [{"binding": "Its In is bonded to 3 Cu of the surface; 3 of its N are each bonded to 1 Cu of the surface.", "closest_bonds": ["adsorbate In (which had bonds to 3 N) to surface Cu, 2.64 Å", "adsorbate In (which had bonds to 3 N) to surface Cu, 2.64 Å"], "energy_from_the_same_zero_eV": -3.13}, {"binding": "Its In is bonded to 3 Cu of the surface; 2 of its N are each bonded to 1 Cu of the surface.", "closest_bonds": ["adsorbate In (which had bonds to 3 N) to surface Cu, 2.62 Å", "adsorbate In (which had bonds to 3 N) to surface Cu, 2.69 Å"], "energy_from_the_same_zero_eV": -3.13}, {"binding": "Its In is bonded to 3 Cu of the surface, in a hollow with no atom of the next layer beneath it.", "closest_bonds": ["adsorbate In (which had bonds to 3 N) to surface Cu, 2.79 Å", "adsorbate In (which had bonds to 3 N) to surface Cu, 2.80 Å"], "energy_from_the_same_zero_eV": -2.52}], "structure": {"about": "In Å, from the slab's nearest atom, with z along the outward normal.", "cell_ang": [[13.081, 0.0, 0.0], [-6.541, 11.329, 0.0], [0.0, 0.0, 30.0]], "adsorbate": ["In 0.00 2.50 1.85", "C -1.16 -0.28 2.77", "N 0.01 0.30 2.11", "C 1.21 -0.26 2.75", "H -1.15 -1.37 2.67", "H -1.20 -0.03 3.84", "H -2.08 0.07 2.29", "H 2.11 0.10 2.25", "H 1.21 -1.36 2.65", "H 1.26 -0.02 3.82", "C 2.99 2.88 2.76", "N 1.90 3.61 2.11", "C 1.78 4.92 2.75", "H 3.93 3.44 2.67", "H 2.80 2.71 3.83", "H 3.15 1.91 2.28", "H 2.73 5.47 2.66", "H 1.55 4.84 3.83", "H 1.01 5.52 2.27", "C -1.83 4.89 2.76", "N -1.92 3.58 2.11", "C -3.00 2.83 2.75", "H -2.79 5.42 2.66", "H -1.60 4.81 3.83", "H -1.07 5.51 2.28", "H -2.81 2.66 3.82", "H -3.94 3.38 2.65", "H -3.14 1.86 2.26"], "nearest_atoms_of_the_slab": ["Cu 0.00 0.00 0.00", "Cu 2.15 3.75 0.00", "Cu -2.17 3.74 0.00", "Cu -0.01 2.50 -0.59", "Cu 2.20 1.24 -0.36", "Cu -2.19 1.21 -0.36", "Cu -0.02 5.03 -0.36", "Cu 4.38 2.49 -0.31", "Cu 2.18 -1.30 -0.32", "Cu -4.38 2.49 -0.32", "Cu -2.19 6.29 -0.31", "Cu 2.18 6.29 -0.31", "Cu -2.20 -1.30 -0.31", "Cu 4.36 5.02 -0.30", "Cu -4.37 5.01 -0.30", "Cu 0.00 -2.55 -0.30", "Cu 4.36 -0.03 -0.31", "Cu -4.37 -0.03 -0.31", "Cu 0.00 7.54 -0.31"]}}, "as_the_other_functionals_relaxed_it": {"rev-vdW-DF2": {"lattice_longer_by_percent": 1.3, "bond_from_its_In_to_Cu_ang": 2.47}, "vdW-DF2": {"lattice_longer_by_percent": 5.4, "bond_from_its_In_to_Cu_ang": 2.57}}, "orbital_levels_from_the_vacuum_eV": {"about": "An empty level within 1.2 eV of the vacuum is left out.", "r²SCAN+rVV10": {"free_adsorbate": {"highest_filled": -4.65, "lowest_empty": -1.72}}}, "runs_below": "They are those on the slab with its adsorbate, and any that ran out of memory. The references' had like inputs, and are left out with their warnings. The first steps were stopped after six on purpose, which the DFT code can call a failure.", "run_times": ["run in the DFT code that needed more memory, 2 runs: 40 to 179 s each on 8 vCPUs (AMD EPYC).", "relaxations with a learned potential, and not DFT (136 atoms): 36 s on one shared H100.", "search for poses with the learned potential PET-MAD-S 1.6.0 and D3 (136 atoms): 1,972 s on 16 vCPUs (AMD EPYC).", "r²SCAN+rVV10 first steps from several poses in the DFT code, 3 runs (136 atoms): 887 to 5,384 s each on 8 vCPUs (AMD EPYC, Intel Xeon).", "r²SCAN+rVV10 relaxation, 4 runs (136 atoms): 213 to 1,063 s each on 8 vCPUs (AMD EPYC, Intel Xeon).", "r²SCAN+rVV10 single point, 4 runs (136 atoms): 527 to 2,349 s each on 16 vCPUs (AMD EPYC, Intel Xeon).", "rev-vdW-DF2 relaxation (136 atoms): 599 s on 8 vCPUs (AMD EPYC).", "rev-vdW-DF2 single point (136 atoms): 222 s on 16 vCPUs (AMD EPYC).", "vdW-DF2 relaxation (136 atoms): 863 s on 16 vCPUs (AMD EPYC).", "vdW-DF2 single point (136 atoms): 89 s on 32 vCPUs (AMD EPYC)."]}